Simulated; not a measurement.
{"formula": "BaMg3(CO3)4", "space_group": "R32", "property": "point defect", "of": {"defect": "Mg on Ba's site"}, "method": {"name": "r²SCAN supercell at one k-point, searched from several starting structures in PBEsol, corrected for its size, and set against HSE06's band edges", "program": "VASP 6.6.1, with our DFT code for the band edges and the permittivity, and pydefect 0.10.1 for the correction"}, "notes": ["Charges from +2 to −2 were calculated, in a supercell of 80 atoms whose images lie 9.6 Å apart. There, at one mean-value k-point, away from Γ, VASP relaxed 16 defect structures with PBEsol, and then, with r²SCAN, the best at each charge that the defect held. A relaxation stops, often at its first step in the second functional, once it is predicted to gain under 4 meV more in the first or 8 meV in the second, and that gain is counted. One that runs out of steps may have up to 50 meV left. The size correction (after Kumagai and Oba) uses a static permittivity of 8 to 20 by axis.", "O₂ is taken as no richer than at 1000 K and 1 bar, and all else is at 0 K.", "An electron that might trap itself beside it wasn't sought. This Mg has its usual valence at a charge of 0, so at −2 the last electrons may be trapped on the host's atoms beside it. Only the nearest neighbours are listed, so longer bonds may be left out. HSE06 often makes so wide a gap too narrow, by a few tenths of an eV or, in the widest, by over 2 eV, so levels may lie further from one edge or both than is given, and one just inside the true gap may be missed. The edges' error also passes into the formation energies of charged states, and of those with a shallow or localised carrier.", "The remaining notes are on the crystal's structure and ground state.", "The gap in r²SCAN is typically 20 to 30% too narrow, by our tests."], "caution": "Some of these results are doubtful; see the notes after them.", "values": {"host_band_gap_eV": 6.81, "stable_charges": [0], "further_charges_may_be_stable": true, "transition_levels": [], "formation_energy_with_fermi_level_at_valence_band_top_eV": {"0": -0.49}, "formation_energy_with_fermi_level_in_mid_gap_eV": -0.49, "growth_for_these_energies": {"favours_the_defect": "most", "chemical_potentials_from_elements_at_0_K_eV": {"Mg": -3.39, "Ba": -4.59}, "in_equilibrium_with": ["the phases into which the crystal would decompose, in its place", "solid BaCO₃ from the Materials Project", "solid MgCO₃ from the Materials Project"]}}, "structure": {"cell": {"a": 9.638, "c": 8.128}, "sites": [["Ba", "3a", 0, 0, 0], ["Mg", "9d", 0.5488, 0, 0], ["C", "3b", 0, 0, 0.5], ["C", "9e", 0.4496, 0, 0.5], ["O", "9e", 0.5854, 0, 0.5], ["O", "9e", 0.8659, 0, 0.5], ["O", "18f", 0.0121, 0.2164, 0.2007]], "relaxed_in": "r²SCAN", "starting_structure": "a calculated one from the Alexandria database"}, "ground_state": {"method": "r²SCAN", "program": "our DFT code", "energy_above_hull_meV_per_atom": 36, "magnetic_order": "none"}, "notes_on_the_results": {"notes": ["Its formation energy is below zero at every Fermi level, so either the crystal takes up this defect in bulk, or a competing phase that would limit it isn't listed.", "Aligned by the mean electrostatic potential, HSE06's valence-band top lies 0.93 eV below r²SCAN's, and its conduction-band bottom 0.43 eV above r²SCAN's, whose gap is 5.46 eV with the supercell's settings. Unless it is said below, a deep level stays put while those edges move, so its depth changes by that edge's shift.", "At a charge of 0, it has 6 O at 2.18 Å and 6 C at 2.97 Å, where Ba had 6 O at 2.60 Å and 6 C at 3.13 Å. At a charge of −1, with one unpaired electron and 58% of the atoms' spin on one C, it has 6 O at 2.02 to 2.28 Å and 6 C at 2.96 to 3.08 Å, where Ba had 6 O at 2.60 Å and 6 C at 3.13 Å. At a charge of −2, it has 5 O at 1.96 to 2.26 Å and 4 C at 2.58 to 3.08 Å, where Ba had 6 O at 2.60 Å and 6 C at 3.13 Å (of which 2 C are now 3.67 to 3.81 Å away and 2 O are now 2.97 to 3.09 Å away), and lies 0.8 Å off the site. At a charge of +1 the defect has the localised hole. 46% of its orbital is on one O, with 48% in all on two more O nearby. The first O's bond to C, of 1.30 Å, shortens by 0.01 Å, and its 2 bonds to Mg, of 2.12 to 2.18 Å, lengthen by between 0.17 and 0.28 Å.", "These energies put the crystal 36 meV per atom above its competing phases of other formulas, so it is taken as level with them, which narrows the chemical potentials' range or fixes them.", "The following capture's numbers are only for information, and aren't settled, since the energy of one of its two charges isn't. At a charge of +1 the defect can capture an electron from the conduction-band bottom, which frees 5.68 eV. The atoms then move, by 2.2 amu^½ Å in mass-weighted distance, and give 1.12 eV to phonons, so the emission peaks at 4.57 eV. Of that relaxation, 0.30 eV is the correction for the cell's size, mostly for the ions' polarisation beyond it. The motion and its forces are only those within the cell. By the forces that set off that motion, the phonons' mean energy is 77 meV, and so the Huang–Rhys factor is 14. That makes the band 0.69 eV wide at half its height in the cold, and 0.73 eV at 300 K. The two states' parabolas cross 4.7 eV up, which is the classical barrier to capture without light. Any error in HSE06's gap passes into these energies.", "At a charge of −1, but for the move of the conduction-band bottom to HSE06's, electrons are bound hardly more deeply than in the perfect crystal, if at all, and may lie on the host. So that charge isn't counted. A hole traps itself beside it by 1.13 eV, and in the perfect crystal by 1.21 eV, so the defect hardly binds it, and the energy and levels at a charge of +1 aren't counted. Whether a charge more negative than 0 is stable isn't known, since that turns on an energy that this method can't give.", "These numbers aren't settled, and are only for information. With the Fermi level at the valence-band top, the formation energy came out at −1.62 eV at a charge of +1, 5.43 eV at −1 and 11.61 eV at −2. A localised carrier's energy is from an orbital of the distorted cell without it, and moves with its band edge from r²SCAN to HSE06. Counted from the valence-band top, the runs put the level (+1/0) at 1.13 eV, the level (0/−1) at 5.92 eV and the level (−1/−2) at 6.18 eV."], "on_the_method": {"known_error": "This sort of defect wasn't checked systematically, but donors' levels deeper than 0.1 eV were 0.4 eV from measured ones on average, and anion vacancies' 0.6 eV; formation energies were 0.5 eV off for Schottky and Frenkel pairs, nearly all in halides, and a like calculation of neutral oxygen vacancies was 0.8 eV off."}}, "run_times": {"this_property": ["Our DFT code, r²SCAN single point (20 atoms, 54 k-points): 11 s on 4 vCPUs (AMD EPYC).", "Our DFT code, HSE06 single point with band energies (20 atoms, 3×3×3 k-mesh, bands at 4 k-points): 45 s on 16 vCPUs (AMD EPYC).", "Our DFT code, r²SCAN single point with band energies (20 atoms, 100 k-points, bands at 4 k-points): 13 s on 4 vCPUs (AMD EPYC).", "Our DFT code, r²SCAN DFPT Γ-point phonons, permittivity and Born charges with their ground state (20 atoms, 54 k-points, further k-points of its own for the field's response): 33 s on 16 vCPUs (AMD EPYC).", "pydefect, finite-size charge corrections, 19 runs: 2 to 4 s each on 4 vCPUs, summing to 48 s.", "Its runs, timed or not, include those on the perfect crystal, and any on an element, but not those behind its hull of competing phases."]}}